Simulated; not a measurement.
{"formula": "Rh2SnGe", "space_group": "P2_1/c", "property": "relaxed structure and formation energy", "method": {"name": "r²SCAN", "program": "dft", "known_error": "On alloys and other crystals with few anions or none in our tests, it missed measured formation enthalpies by 0.05 eV per atom and volumes by 1.5% on average. Its competing phases and elements may have used any of our builds. Put on one zero, their energies agreed within 0.13 meV per atom in nine of ten, but about one magnetic run in fifty ended in another state."}, "notes": ["A learned potential took the relaxation's first steps, and DFT finished it. No distortion of lower symmetry was looked for, except any that an order of spins or orbitals brings, so the crystal may be unstable against one.", "The values with spin–orbit coupling rest on a further run, with no atom moved. All the others leave it out.", "The hull is built from a list of measured and predicted phases of these elements, in the same method. Most of those were relaxed by a learned potential and then loosely by DFT, which in a few left the potential's cell as it was.", "In our tests the cohesive energies of 22 transition metals missed by 0.4 eV per atom on average, and a compound carries its elements' errors in proportion.", "The states at the Fermi level are averaged over about 0.1 eV.", "A label such as Rh1 counts that element's sites, in the structure's order.", "The formation energy is relative to fcc Rh, grey Sn and diamond Ge.", "Our list of phases has no other structure of this formula, so none was compared.", "r²SCAN puts grey tin, the reference for Sn, about 0.1 eV per atom too far below white tin, the metal (against the real difference in Mehl et al., arXiv:2010.07168). So a metal's formation energy can be about 0.1 eV too high for each Sn atom, as our fit to measured intermetallics also finds, with a wide scatter. That changes its energy above the hull only where elemental Sn is a competing phase."], "values": {"formation_energy_eV_per_atom": -0.553, "energy_above_hull_meV_per_atom": 0, "cohesive_energy_eV_per_atom": 5.06, "band_gap_eV": 0.0, "states_at_fermi_level_per_eV_per_atom": 0.43, "unenhanced_sommerfeld_coefficient_mJ_per_K2_per_mol_of_atoms": 1.01, "density_g_per_cm3": 9.8, "volume_Å3_per_atom": 16.82, "magnetic_order": "none", "formation_energy_with_spin_orbit_eV_per_atom": -0.549, "band_gap_with_spin_orbit_eV": 0.0, "states_at_fermi_level_with_spin_orbit_per_eV_per_atom": 0.43, "dimensions_of_bonding": 3, "is_polar": false, "nearest_neighbours_Å": {"Rh–Ge": 2.45, "Rh–Sn": 2.68}, "neighbours": {"Rh1": "4 Ge at 2.47 to 2.51 Å, 2 Sn at 2.71 Å and 4 Rh (2 at 2.91, 1 at 3.07 and 1 at 3.12 Å)", "Rh2": "2 Ge at 2.45 and 2.51 Å, 4 Sn at 2.68 to 2.75 Å and 3 Rh (2 at 2.90 and 1 at 3.12 Å)", "Sn": "6 Rh at 2.68 to 2.75 Å, 1 Ge at 3.19 Å and 1 Sn at 3.24 Å", "Ge": "6 Rh at 2.45 to 2.51 Å, 1 Ge at 2.96 Å and 1 Sn at 3.19 Å"}, "lowest_mixture_of_other_formulas": [{"formula": "Rh3Sn2Ge", "space_group": "Cmcm", "share_of_atoms": 0.75, "formation_energy_eV_per_atom": -0.514, "structure_is_from": "OQMD"}, {"formula": "RhGe", "space_group": "Pnma", "share_of_atoms": 0.25, "formation_energy_eV_per_atom": -0.558, "structure_is_from": "the Materials Project"}], "energy_above_that_mixture_meV_per_atom": -28}, "structure": {"cell": {"a": 7.241, "b": 6.483, "c": 5.731, "beta": 89.92}, "sites": [["Rh", "4e", 0.0965, 0.2105, 0.4935], ["Rh", "4e", 0.3337, 0.7172, 0.0088], ["Sn", "4e", 0.3808, 0.0982, 0.2119], ["Ge", "4e", 0.1191, 0.556, 0.2997]], "relaxed_in": "r²SCAN", "before_relaxation": {"source": "a calculated one from the Alexandria database", "space_group": "P2_1/c", "cell": {"a": 7.247, "b": 6.56, "c": 5.792, "beta": 90}, "sites": [["Rh", "4e", 0.096, 0.208, 0.4933], ["Rh", "4e", 0.3327, 0.7139, 0.0097], ["Sn", "4e", 0.381, 0.0973, 0.2098], ["Ge", "4e", 0.1189, 0.5536, 0.3025]]}}, "notes_on_the_results": {"notes": ["The relaxed crystal is itself among the listed phases, one from Alexandria.", "No lower state came from starting with parallel spins."]}, "run_times": {"relaxation_and_ground_state": ["The learned potential PET-MAD, first guess at the structure, which DFT may not use (16 atoms): 10 s on 4 vCPUs (Intel Xeon).", "r²SCAN single point, 4 runs (16 atoms): from 15 s (120 k-points, light settings) to 45 s (120 k-points, spin-polarised, light settings) on 4 vCPUs, summing to 1.8 min.", "r²SCAN single point (16 atoms, 336 k-points): 32 s on 16 vCPUs (Intel Xeon).", "r²SCAN relaxation (16 atoms, 144 k-points, 6 steps): 22 s on 16 vCPUs (Intel Xeon).", "r²SCAN single point with band energies (16 atoms, 160 k-points, bands at 246 k-points): 17 s on 16 vCPUs (AMD EPYC).", "r²SCAN single point with density of states (16 atoms, 80 k-points, 640-point k-mesh for the density of states): 3 s on one H100 GPU.", "r²SCAN+SOC single point with density of states (16 atoms, 80 k-points, 640-point k-mesh for the density of states): 3.5 min on 16 vCPUs (Intel Xeon).", "Together these used 83 vCPU-minutes and 3 s of an H100."]}}